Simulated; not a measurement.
{"step": "N2H4* + Br* → NH2NH* + HBr*", "face": "β-Mo₂N(001)", "about": "Part of a network of reactions for the thermal atomic layer deposition of Mo2N on itself. The slab was cut from the crystal at rev-vdW-DF2's lattice (a = 4.244, c = 7.987 Å), and is 10.3 Å thick, with its lowest 67% of atoms held and Mo and N outermost. In rev-vdW-DF2 it had the lowest surface energy of 12 endings with the film's own formula, of 8 low-index faces that aren't polar, each in its smallest cell. In rev-vdW-DF2's tests of this slab with Cl, CO and an adatom, a finer k-mesh than the energies' moved an energy of adsorption by up to 0.03 eV (1.3%), a wider cell (where the site was the same) by 0.01 eV (0.4%), and more held layers by 0.01 eV (0.6%), where the percentages are of those energies' mean size. In rev-vdW-DF2 3.5% of the bulk crystal's phonon modes are imaginary, down to 125i cm⁻¹, so it may distort, though this slab didn't. By that functional's static energies this ending would take up more N wherever the film is stable, so a lone fragment here binds to a face that would probably be partly covered. Vibrations are taken on a rigid slab, so by the reduced mass the stretch of a bond to one of its N, other than H's, can be a quarter or more too low. The film is taken to be this form of the crystal, though it may grow in another, or be amorphous.", "method": "Plane-wave PAW DFT in our DFT code. rev-vdW-DF2 made the structures and vibrations, from starts that learned potentials proposed, and r²SCAN+rVV10, optB88-vdW and RPBE are single points on those structures. optB88-vdW is close kin to rev-vdW-DF2, so their agreement shows little, and RPBE has no dispersion, so it binds large fragments too weakly. A star marks what is adsorbed. Each fragment is alone in its cell on a clean face, where a film that grows is crowded and rough. Energies are electronic, with no zero-point energy unless they say so. The slab is Mo72N36, with its lowest 72 atoms held, in a cell of 1.08 nm² by 27.5 Å, with a dipole correction. Its k-mesh is 2×2 shifted for structures and 3×3 shifted for energies, which are extrapolated from a Gaussian smearing of 0.2 eV. Each energy had a search for lower electronic states. rev-vdW-DF2's also tested for a magnet, and the other methods have spin only where it found one. Wavenumbers are with the slab held still, so by the reduced mass the stretch of a bond to one of its atoms is too low, by up to about half where that atom is much the lighter. Reactants and products are each at their lowest found, and apart, from runs that aren't among those timed here. Atoms count as bonded within 1.22 times the sum of their covalent radii plus 0.1 Å, and hollows of different stacking aren't told apart.", "search": "The learned potential PET-MAD began 36 scans and 80 guesses with the bonds half made, and refined the lowest. DFT tried 1 of the lowest paths, and a lower one may exist. Moves between sites and conformers are taken to be faster than the step. One calculator jumped between all these structures, which is the likely cause of any warning on its trajectory's energy.", "known_errors": ["Against 15 barriers of small molecules on Ru, Rh, Ir and NiAl, derived from measurements (three are those of functionals that match molecular beams, one of them RPBE), the mean absolute error was 0.41 eV (46% of the mean size) in rev-vdW-DF2, 0.50 (55%) in r²SCAN+rVV10, 0.35 (39%) in optB88-vdW and 0.16 (18%) in RPBE. On average rev-vdW-DF2 put the 7 from the gas 0.56 eV (77%) too low, the 5 splittings on the surface 0.29 eV (31%) too low and the 3 recombinations 0.28 eV (22%) too high. In rev-vdW-DF2, 29 differences between them of over 0.2 eV (0.87 on average) were 58% off, and 86% had the right sign. So rev-vdW-DF2 missed our pass mark (0.2 eV and 25%, with differences under 50% off and 85% right in sign). RPBE met it. Trends between faces are barely tested. No measured case had a halogen, a precursor or a large ligand, or was on Mo or a silicide.", "A random 162 steps were searched again on PET-MAD alone, about three times as hard and from another seed. In rev-vdW-DF2 its top was over 0.1 eV lower (about 14% of a typical barrier) in 24, and that much higher in 11. Only 10 of the lower ones were converged saddles that lead to the products, and those were at most 0.5 eV lower.", "As a test of the program alone, VASP made r²SCAN+rVV10 single points on the same structures for 1099 steps of smaller fragments without spin. Its barriers differed from our DFT code's by a mean 0.004 eV (0.6% of their mean size), and by at most 0.03."], "outcome": "On the lowest proposed path DFT found no saddle, and its products relaxed straight back to the reactants. The path may rise further, so the barrier is a lower bound for it. The top is no stationary point: DFT relaxed it with its reacting coordinates held where PET-MAD's path was highest, and with springs on any other bond within the adsorbate that was about to part.", "top_above_the_reactants_eV": {"rev-vdW-DF2": 1.82, "r²SCAN+rVV10": 1.89, "optB88-vdW": 1.76, "RPBE": 1.62, "range": "0.27 eV, 15% of their mean size (0.13 eV without RPBE)"}, "reaction_energy_eV": {"rev-vdW-DF2": 1.56, "r²SCAN+rVV10": 1.67, "optB88-vdW": 1.53, "RPBE": 1.46, "range": "0.21 eV, 14% of their mean size (0.14 eV without RPBE)", "signs": "agree"}, "rates": {"about": "By transition-state theory, at kT/h over the highest in free energy of the top and the two sides, with no tunnelling, diffusion or count of equivalent paths. Where two fragments meet, a constant is per site, and is to be multiplied by both coverages. The adsorbate's atoms vibrate harmonically on a rigid slab, with imaginary modes and those under 50 cm⁻¹ raised to that, which understates the entropy of what is loosely bound.", "forward": {"rev-vdW-DF2_zero_point_change_to_the_top_eV": -0.18, "rev-vdW-DF2_prefactor_over_the_top_at_300_°C_per_s": "3.3e+13", "log10_rate_constant_per_s": {"r²SCAN+rVV10": [-4.7, -1.5], "optB88-vdW": [-3.4, -0.4, 1.8], "RPBE": [-1.9, 2.9], "range_without_RPBE": [1.3, 1.1]}}, "backward": {"rev-vdW-DF2_zero_point_change_to_the_top_eV": -0.03, "rev-vdW-DF2_prefactor_over_the_top_at_300_°C_per_s": "2.5e+13", "log10_rate_constant_per_s": {"rev-vdW-DF2": [10.9, 11.4, 11.7], "r²SCAN+rVV10": [11.3, 11.8, 12.1], "optB88-vdW": [11.2, 11.6, 11.9], "RPBE": [12.0, 12.3, 12.5], "range": [1.1, 0.8], "range_without_RPBE": [0.4, 0.4, 0.4]}}}, "in_rev-vdW-DF2": {"apart": {"N2H4*": "N to 1 Mo (×2)", "Br*": "Br to 4 Mo", "HBr*": "Br to 1 Mo", "NH2NH*": "N to 2 Mo; N to 1 Mo"}, "along_the_path": {"before": {"eV_against_the_top_on_the_structures_mesh": -1.96, "parting_N4–H5_Å": 1.03, "forming_H5–Br7_Å": 2.54, "bonded": "N to 1 Mo (×2); Br to 2 Mo"}, "top": {"eV_against_the_top_on_the_structures_mesh": 0.0, "parting_N4–H5_Å": 2.68, "forming_H5–Br7_Å": 1.42, "bonded": "N to 1 Mo (×2); Br to 1 Mo"}}, "at_the_top": {"bonds_to_the_slab_Å": {"N1–Mo(s)": [2.27], "N4–Mo(s)": [2.08], "Br7–Mo(s)": [2.75]}, "own_bonds_Å": {"N1–H2": 1.03, "N1–H3": 1.03, "N1–N4": 1.46, "N4–H6": 1.02, "H5–Br7": 1.42}, "bader_charge_e": -0.47, "bader_charges_e": {"N1": -0.73, "H2": 0.36, "H3": 0.35, "N4": -0.77, "H5": 0.12, "H6": 0.33, "Br7": -0.14}, "work_function_eV": {"clean": 4.15, "with_it": 3.37}, "d_band_centre_of_the_bonded_atoms_when_clean_eV": -0.32, "largest_move_of_a_slab_atom_Å": 0.17, "wavenumbers_cm-1": "517i 88i 41 96 121 159 197 229 338 380 494 542 897 1095 1173 1337 1542 2540 3253 3325 3355", "structure_Å": "N1 0.00 0.00 1.86; H2 0.25 -0.75 2.52; H3 0.33 0.89 2.25; N4 -1.44 0.03 1.67; H5 -2.47 -2.15 2.86; H6 -1.85 0.75 2.27; Br7 -1.95 -3.41 2.50; Mo(s) 0.87 -0.26 -0.23; Mo(s) -2.04 -0.26 -0.30; Mo(s) -2.13 -3.35 -0.24"}}, "notes_on_the_results": {"doubts": ["The minimum just before the top, with the reactants side by side, lies 0.17 eV below them apart, so the barrier from there is that much higher."]}, "run_times": ["a search for a fragment's poses with the learned potential PET-MAD (114 atoms): 225 s on 16 vCPUs (AMD EPYC).", "a search for a step's saddles with the learned potential PET-MAD (115 atoms): 2,953 s on 16 vCPUs (AMD EPYC).", "rev-vdW-DF2 search for a saddle and its ends in our DFT code, with the learned potential PET-MAD choosing the steps (115 atoms): 984 s on 16 vCPUs (Intel Xeon).", "rev-vdW-DF2 relaxation of a slab in our DFT code (108 atoms): 56 s on 16 vCPUs (AMD EPYC).", "rev-vdW-DF2 single point on a slab in our DFT code, with a search for lower electronic states, 3 runs (108 to 115 atoms): 31 to 1,487 s each on 16 vCPUs (AMD EPYC, Intel Xeon).", "r²SCAN+rVV10 single point on a slab in our DFT code, with a search for lower electronic states, 2 runs (108 to 115 atoms): 227 to 240 s each on 16 vCPUs (AMD EPYC).", "optB88-vdW single point on a slab in our DFT code, with a search for lower electronic states, 2 runs (108 to 115 atoms): 94 to 95 s each on 16 vCPUs (AMD EPYC, Intel Xeon).", "RPBE single point on a slab in our DFT code, with a search for lower electronic states, 2 runs (108 to 115 atoms): 99 to 122 s each on 16 vCPUs (Intel Xeon).", "rev-vdW-DF2 force constants of an adsorbate by finite differences in our DFT code, 2 runs (115 atoms): 304 to 738 s each on 16 vCPUs (AMD EPYC, Intel Xeon)."]}